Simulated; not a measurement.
{"formula": "BiRuS", "space_group": "P2_1/c", "property": "electric field gradients and quadrupole couplings", "method": {"name": "r²SCAN", "program": "dft", "known_error": "In our tests on 74 crystals, 83 quadrupole couplings of various elements lay typically 10% from the measured ones, and within 25% four times in five, though small ones can be far off."}, "notes": ["The gradients are for atoms at rest. Vzz is the tensor's principal value of largest size. A coupling is the size of eQVzz/h, for the isotope's tabulated quadrupole moment Q (Stone, IAEA, INDC(NDS)-0833, 2021, and for Bi arXiv:2503.19488). The gradients are calculated with harder PAW data than usual, which can change the gradients at elements other than Bi by about a tenth.", "Spin–orbit coupling is left out, which can move the gradients at and beside Bi. In our tests it moved some heavy elements' by next to nothing, and Bi's in Bi₂Se₃ by over half.", "The remaining notes are on the crystal's structure and ground state.", "Without spin–orbit coupling, the gap in r²SCAN of a compound of Pb, Bi or Po can be far wider than the real one, as it is in PbTe and Bi₂Te₃."], "caution": "Some of these results are doubtful; see the notes after them.", "values": {"sites": {"Bi": {"Vzz_1e21_V_per_m2": 89.0, "asymmetry": 0.14, "Vzz_axis": "towards a neighbouring S", "isotope": "209Bi", "quadrupole_coupling_size_MHz": 908, "highest_NQR_line_MHz": 151}, "Ru": {"Vzz_1e21_V_per_m2": -6.04, "asymmetry": 0.17, "isotope": "101Ru", "quadrupole_coupling_size_MHz": 67.2, "highest_NQR_line_MHz": 20.0}, "S": {"Vzz_1e21_V_per_m2": -2.51, "asymmetry": 0.98, "isotope": "33S", "quadrupole_coupling_size_MHz": 4.2, "highest_NQR_line_MHz": 2.42}}}, "structure": {"cell": {"a": 6.388, "b": 6.267, "c": 6.367, "beta": 111.98}, "sites": [["Bi", "4e", 0.1489, 0.1317, 0.3689], ["Ru", "4e", 0.3056, 0.52, 0.3053], ["S", "4e", 0.3571, 0.6352, 0.6742]], "relaxed_in": "r²SCAN", "starting_structure": "a guess, made by putting other elements into another crystal's structure, and relaxing or resizing it with learned potentials"}, "ground_state": {"method": "r²SCAN", "program": "dft", "energy_above_hull_meV_per_atom": 0, "magnetic_order": "none"}, "notes_on_the_results": {"notes": ["Among the atoms of Bi, Vzz lies along 2 different directions.", "By Löwdin's projections, Bi's p orbital along the axis of Vzz holds 0.77 electrons, and the two across it 1.12 each on average. These counts move charge from anions to cations, so they compare only between sites with like neighbours, and to about 0.03 electron. In our tests such counts followed large changes of a gradient, but not always those of about 10%.", "Where the asymmetry is near 1, Vzz's sign and axis say little."]}, "run_times": {"this_property": ["r²SCAN single point with electric field gradients (12 atoms, 180 k-points, 800 eV cutoff): 53 s on 4 vCPUs (AMD EPYC).", "r²SCAN single point (12 atoms, 180 k-points): 52 s on 4 vCPUs (AMD EPYC).", "Together these used 7.0 vCPU-minutes."]}}